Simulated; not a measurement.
{"formula": "LiLa4CuO8", "space_group": "Cmmm", "property": "electronic permittivity and Born charges", "method": {"name": "HSE06 perturbation theory, with the ions held, on the structure from r²SCAN", "program": "dft", "known_error": "In our tests of HSE06 on 19 crystals without moments, the electronic permittivity was typically 2% from the measured one, and at worst 35% too low."}, "notes": ["The indices and the reflectance, at normal incidence, hold well below the gap and above the vibrations, and the polarisability is by Clausius and Mossotti's relation. A single permittivity is a mean over directions, and the single index and the reflectance follow from the mean electronic permittivity. The principal indices are listed lowest first, and the birefringence is their spread.", "Tensors have x along a and y in the plane of a and b, and a Born tensor is that of the atom at its site's listed position, with a row for each direction of the field. An element's sites are numbered in the structure's order.", "The structure's stability wasn't tested in HSE06.", "The remaining notes are on the crystal's structure and ground state.", "In our tests on oxides and fluorides of Cu or Ag that is beyond divalent, the gap in r²SCAN was typically 45 to 65% narrower than HSE06's, which may itself be too wide."], "caution": "Some of these results are doubtful; see the notes after them.", "values": {"electronic_permittivity": 4.69, "refractive_index": 2.17, "principal_refractive_indices": [2.133, 2.179, 2.183], "birefringence": 0.051, "reflectance_below_the_gap": 0.136, "electronic_polarisability_Å3_per_formula_unit": 24.1, "electronic_permittivity_tensor": [[4.75, 0, 0], [0, 4.55, 0], [0, 0, 4.77]], "born_charges_e": [{"site": "Li", "mean": 1.45, "tensor": [[1.64, 0, 0], [0, 1.05, 0], [0, 0, 1.64]]}, {"site": "La1", "mean": 4.08, "tensor": [[3.42, 0, 0], [0, 4.56, 0], [0, 0, 4.24]]}, {"site": "La2", "mean": 4.09, "tensor": [[4.18, 0, 0], [0, 4.7, 0], [0, 0, 3.37]]}, {"site": "Cu", "mean": 1.68, "tensor": [[1.78, 0, 0], [0, 1.48, 0], [0, 0, 1.79]]}, {"site": "O1", "mean": -2.69, "tensor": [[-2.71, 0, 0], [0, -2.7, 0], [0, 0, -2.66]]}, {"site": "O2", "mean": -2.64, "tensor": [[-2.37, 0, 0], [0, -3.12, 0], [0, 0, -2.44]]}, {"site": "O3", "mean": -2.2, "tensor": [[-2.12, 0, -0.19], [0, -2.36, 0], [-0.21, 0, -2.12]]}]}, "structure": {"cell": {"a": 5.267, "b": 13.195, "c": 5.259}, "sites": [["Li", "2a", 0, 0, 0], ["La", "4i", 0, 0.3609, 0], ["La", "4j", 0, 0.1377, 0.5], ["Cu", "2c", 0.5, 0, 0.5], ["O", "4i", 0, 0.1785, 0], ["O", "4j", 0, 0.3149, 0.5], ["O", "8o", 0.2578, 0, 0.2561]], "relaxed_in": "r²SCAN", "starting_structure": "a measured one from the Crystallography Open Database"}, "ground_state": {"method": "r²SCAN", "program": "dft", "energy_above_hull_meV_per_atom": 0, "magnetic_order": "none"}, "notes_on_the_results": {"notes": ["Where the gap without exact exchange is narrow or closed, as it is here, HSE06's electronic permittivity can be far off.", "The remaining notes are on the crystal's structure and ground state.", "Learned potentials relaxed some other structures of this formula and put them higher, and DFT didn't calculate them, so one may still be lower."]}, "run_times": {"this_property": ["HSE06 single point (14 atoms, 48 k-points): 29 s on 16 vCPUs (Intel Xeon).", "HSE06 DFPT permittivity and Born charges with their ground state (14 atoms, 48 k-points, further k-points of its own for the field's response): 1.9 min on 16 vCPUs (Intel Xeon).", "Together these used 39 vCPU-minutes."]}}